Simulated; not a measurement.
{"formula": "Ti3GeO8", "space_group": "C222", "property": "Seebeck coefficient against doping and temperature", "of": {"carriers": "electrons"}, "method": {"name": "Boltzmann equation at a constant relaxation time, on r²SCAN's bands with spin–orbit coupling", "program": "The DFT code and BoltzTraP2 26.3.1", "known_error": "In our only tests with gaps over 1 eV in r²SCAN, on three oxides and TiCoSb, whose gaps reach 2.2 eV, it fell short of all 14 measured coefficients, typically by a third."}, "notes": ["BoltzTraP2 interpolated the bands from 240 k-points that symmetry leaves distinct, and misses further points near the edges by about 1 meV.", "Each mass is that of one parabolic band with as many electrons and the same conductivity or Seebeck coefficient.", "While one sign of carrier conducts, the coefficient depends on how the relaxation time changes with energy, and not on its length. The second set of values has scattering in proportion to the density of states, which in doped crystals missed measurements by more, nearly always falling short, and sometimes had the wrong sign.", "The highest power factor is sought among the dopings of 10¹⁷ to 10²¹ per cm³ that give the coefficient the carriers' own sign, and leave the Fermi level within 0.5 eV of the gap.", "Doping only moves the Fermi level in the static crystal's bands, which is crude at 10²¹ per cm³. Phonon drag and polarons are left out, and whether the crystal can be so doped or so heated isn't calculated.", "The remaining notes are on the crystal's structure and ground state.", "The gap in r²SCAN is typically 20 to 30% too narrow, by our tests."], "caution": "Some of these results are doubtful; see the notes after them.", "structure": {"cell": {"a": 5.296, "b": 9.565, "c": 5.297}, "sites": [["Ti", "2a", 0, 0, 0], ["Ti", "4k", 0.25, 0.25, 0.7498], ["Ge", "2c", 0.5, 0, 0.5], ["O", "4g", 0, 0.2047, 0], ["O", "4h", 0, 0.301, 0.5], ["O", "8l", 0.2472, 0.4593, 0.7456]], "relaxed_in": "r²SCAN", "starting_structure": "a calculated one from the Alexandria database"}, "values": {"net_doping_per_cm3": [1e+18, 1e+19, 1e+20, 1e+21], "seebeck_coefficient_microvolt_per_K": {"300 K": [-577, -380, -193, -46], "600 K": [-658, -460, -264, -85], "900 K": [-701, -503, -305, -119]}, "seebeck_coefficient_with_scattering_by_density_of_states_microvolt_per_K": {"300 K": [-514, -319, -147, -37], "600 K": [-619, -421, -231, -66], "900 K": [-666, -468, -272, -86]}, "seebeck_coefficient_by_axis_microvolt_per_K": {"a": {"300 K": [-578, -381, -194, -46], "600 K": [-659, -460, -265, -83], "900 K": [-699, -501, -303, -114]}, "b": {"300 K": [-508, -310, -114, 52], "600 K": [-588, -391, -200, -281], "900 K": [-801, -606, -429, -372]}, "c": {"300 K": [-578, -381, -194, -46], "600 K": [-659, -461, -265, -85], "900 K": [-701, -503, -305, -118]}}, "conductivity_over_relaxation_time_1e18_per_ohm_m_s": {"300 K": [0.027, 0.27, 2.6, 22], "600 K": [0.024, 0.24, 2.4, 21], "900 K": [0.022, 0.22, 2.1, 18]}, "conductivity_over_relaxation_time_by_axis_1e18_per_ohm_m_s": {"a": {"300 K": [0.04, 0.39, 3.9, 33], "600 K": [0.036, 0.36, 3.6, 31], "900 K": [0.032, 0.32, 3.2, 27]}, "b": {"300 K": [0.0013, 0.013, 0.097, 0.1], "600 K": [0.00063, 0.0062, 0.053, 0.22], "900 K": [0.00057, 0.0056, 0.054, 0.63]}, "c": {"300 K": [0.04, 0.4, 3.9, 33], "600 K": [0.036, 0.36, 3.6, 31], "900 K": [0.032, 0.32, 3.2, 28]}}, "fermi_level_above_the_conduction_band_bottom_eV": {"300 K": [-0.11, -0.05, 0.02, 0.18], "600 K": [-0.27, -0.15, -0.03, 0.17], "900 K": [-0.46, -0.28, -0.09, 0.15]}, "conductivity_mass_in_electron_masses": {"300 K": [1.0, 1.1, 1.1, 1.3], "600 K": [1.2, 1.2, 1.2, 1.4], "900 K": [1.3, 1.3, 1.3, 1.5]}, "seebeck_mass_in_electron_masses": {"300 K": [1.9, 1.9, 1.9, 1.5], "600 K": [1.8, 1.8, 1.8, 1.5], "900 K": [1.7, 1.7, 1.6, 1.5]}, "highest_power_factor_over_relaxation_time_1e10_W_per_m_K2_s": {"300 K": 10, "600 K": 21, "900 K": 30}, "doping_at_that_power_factor_per_cm3": {"300 K": 2e+20, "600 K": 3e+20, "900 K": 5e+20}, "seebeck_coefficient_at_that_power_factor_microvolt_per_K": {"300 K": -148, "600 K": -167, "900 K": -175}, "gap_of_these_bands_eV": 2.78}, "ground_state": {"method": "r²SCAN", "program": "dft", "energy_above_hull_meV_per_atom": 30, "magnetic_order": "none"}, "notes_on_the_results": {"notes": ["The bands have a gap of 2.78 eV, against a gap of 2.78 eV without spin–orbit coupling.", "Within 0.3 eV of their bottom, the conduction bands have minima at Γ (one valley).", "The values without an axis are for grains of all orientations side by side. It can conduct under 5% as well along b as it does at best, so the coefficient there is of little use."]}, "run_times": {"this_property": ["r²SCAN+SOC single point with band energies, 3 runs (12 atoms, 72 k-points): from 11 s (bands at 19 k-points) to 37 s (bands at 193 k-points) on 16 vCPUs (AMD EPYC), summing to 63 s.", "BoltzTraP2, band interpolation and Boltzmann transport (12 atoms, 26 bands, 240 irreducible k-points): 13 s on 4 vCPUs (Intel Xeon).", "BoltzTraP2, band interpolation and search for valleys (12 atoms, 26 bands, 240 irreducible k-points): 4 s on 4 vCPUs (Intel Xeon).", "Together these used 18 vCPU-minutes."]}}